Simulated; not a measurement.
{"formula": "Y6RhSb2", "space_group": "P-62m", "property": "surface energy and work function", "of": {"face": "(1 0 -1 0)", "termination": "Y, with Sb at 0.50 Å beneath it as cut"}, "method": {"name": "r²SCAN+rVV10 on a slab", "program": "dft", "known_error": "In our r²SCAN tests on four faces of Fe and Ni, work functions were 0.25 to 1.0 eV too low, and Fe's mean surface energy matched measurement; other magnets' are untested."}, "notes": ["The slab was started in the crystal's magnetic order, and no other was tried at the face.", "The surface stress is rough: in our test on one face of a metal, it went from 0.8 to 1.9 N/m with the mesh and the thickness.", "The moments are sizes, for each element's outermost atoms, however deep those lie. Each is within a sphere whose radius is about 0.4 of its atom's shortest bond, so a change in that bond at the face changes the value by that alone.", "The cut breaks 17.6 Y–Sb (3.20 to 3.25 Å) and 11.8 Y–Y (3.59 Å) bonds per nm², for the two new faces together.", "The slab is bare and stoichiometric. A learned potential (PET-OMat) chose its cut and starting positions, from which r²SCAN+rVV10 relaxed it. A reconstruction may have been missed, and no other thickness was tried.", "The values leave out spin–orbit coupling.", "The remaining notes are on the crystal's structure and ground state.", "r²SCAN+rVV10 can give a metal moments that are too large, or that the real one lacks, and can choose the wrong order."], "structure": {"cell": {"a": 8.263, "c": 4.118}, "sites": [["Y", "3f", 0.403, 0, 0], ["Y", "3g", 0.7587, 0, 0.5], ["Rh", "1a", 0, 0, 0], ["Sb", "2d", "1/3", "2/3", 0.5]], "relaxed_in": "r²SCAN+rVV10", "starting_structure": "a calculated one from the Open Quantum Materials Database", "slab": {"atoms": 18, "thickness_A": 14.3, "surface_cell": {"a": 4.12, "b": 8.26, "gamma": 90.0}}}, "values": {"surface_energy_J_per_m2": 1.06, "work_function_eV": 3.2, "tensile_surface_stress_averaged_over_directions_N_per_m": -0.4, "outer_atoms_move_out_from_slab_middle_A": {"Y": -0.21}, "moment_within_spheres_of_topmost_atoms_μB": {"Y": 0.03}, "their_moment_within_spheres_in_the_crystal_μB": {"Y": 0.32}}, "ground_state": {"method": "r²SCAN+rVV10", "program": "dft", "energy_above_hull_meV_per_atom": 9, "magnetic_order": "ferromagnetic"}, "run_times": {"this_property": ["The learned potential PET-OMat, first guess at the structure, which DFT may not use (9 atoms): 10 s on 4 vCPUs (AMD EPYC).", "The learned potential PET-OMat, screening and relaxations of candidate slabs, 3 runs (at most 96 atoms): from 22 s (1 face) to 3.5 min (9 faces) on 16 vCPUs (AMD EPYC), summing to 4.6 min.", "r²SCAN+rVV10 relaxation in a fixed cell, 3 runs (spin-polarised, cell with vacuum): from 2.7 min (18 atoms, 45 k-points, 6 steps) to 4.4 min (27 atoms, 27 k-points, 4 steps) on 16 vCPUs, summing to 11 min.", "r²SCAN+rVV10 single point, 6 runs (spin-polarised): from 74 s (9 atoms, 784 k-points) to 9.2 min (27 atoms, 56 k-points, cell with vacuum) on 16 vCPUs (Intel Xeon), summing to 21 min.", "Together these used 9.6 vCPU-hours.", "These runs were for 3 cuts of its faces together."]}}